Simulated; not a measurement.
{"step": "Ni(CH2CHCH2)2* → Ni(CH2CHCH2)* + CH2CHCH2*", "covered_by": "Al*, 12 in the cell, or 12.8 a nm²", "face": "NiAl(110)", "about": "Part of a network of reactions for the thermal atomic layer deposition of NiAl on itself. The slab was cut from the crystal at rev-vdW-DF2's lattice (a = 2.881 Å), and is 6.2 Å thick, with its lowest 50% of atoms held and Al and Ni outermost. In rev-vdW-DF2 it had the lowest surface energy of 8 endings of 5 low-index faces that aren't polar, each in its smallest cell, at chemical potentials midway between those of the film's equilibria with its two neighbouring solids. In rev-vdW-DF2's tests of this slab with Cl, CO and an adatom, a finer k-mesh than the energies' moved an energy of adsorption by up to 0.02 eV (1.2%), a wider cell (where the site was the same) by 0.01 eV (1.1%), and more held layers by 0.04 eV (2.9%), where the percentages are of those energies' mean size.", "method": "Plane-wave PAW DFT in our DFT code. rev-vdW-DF2 made the structures and vibrations, from starts that learned potentials proposed, and r²SCAN+rVV10, optB88-vdW and RPBE are single points on those structures. optB88-vdW is close kin to rev-vdW-DF2, so their agreement shows little. RPBE has no dispersion, so it binds large fragments too weakly, to the slab and to each other. A star marks what is adsorbed. Energies are electronic, with no zero-point energy unless they say so. PET-MAD ran with D3 dispersion. The slab is Al32Ni32, with its lowest 32 atoms held, in a cell of 0.94 nm² by 27.5 Å, with a dipole correction. Its k-mesh is 2×2 shifted for structures and 3×3 for energies, which are extrapolated from a Gaussian smearing of 0.2 eV. Each energy had a search for lower electronic states. rev-vdW-DF2's also tested for a magnet, and the other methods have spin only where it found one. In a bond or a structure the slab's atoms are marked (s) and the layer's (l), and z is from the slab's highest atom under the layer alone. Atoms count as bonded within 1.22 times the sum of their covalent radii plus 0.1 Å, and hollows of different stacking aren't told apart. Wavenumbers are with the slab held still, so by the reduced mass the stretch of a bond to one of its atoms is too low, by up to about half where that atom is much the lighter. The layer is held still too, so the stretch of a heavy atom's bond to one of its light atoms can be several times too low. The layer serves as the surface. Its atoms stay near their places in the lowest arrangement found in which all touch the slab, and none of the slab's moves by over about 1.8 Å. Each energy is taken against that layer alone. Whatever the equation names is added to the whole layer. Whether such a layer would form, or last at a process's temperature, isn't tested here. Each reactant and product is at its lowest found, in a cell of its own with the whole layer.", "the_layer_alone_in_rev-vdW-DF2": {"copies_by_their_bonds": {"Al to 2 Al and 2 Ni": 8, "Al to 2 Al": 4}, "contacts_of_bonding_length_between_copies": {"Al–Al": 24}}, "search": "The learned potential PET-MAD began 32 scans, and refined the lowest. DFT tried 2 of its lowest paths, and a lower one may exist. Moves between sites are taken to be faster than the step.", "known_errors": ["Against 15 barriers of small molecules on Ru, Rh, Ir and NiAl, derived from measurements (three are those of functionals that match molecular beams, one of them RPBE), the mean absolute error was 0.41 eV (46% of the mean size) in rev-vdW-DF2, 0.50 (55%) in r²SCAN+rVV10, 0.35 (39%) in optB88-vdW and 0.16 (18%) in RPBE. On average rev-vdW-DF2 put the 7 from the gas 0.56 eV (77%) too low, the 5 splittings on the surface 0.29 eV (31%) too low and the 3 recombinations 0.28 eV (22%) too high. In rev-vdW-DF2, 29 differences between them of over 0.2 eV (0.87 on average) were 58% off, and 86% had the right sign. So rev-vdW-DF2 missed our pass mark (0.2 eV and 25%, with differences under 50% off and 85% right in sign). RPBE met it. Trends between faces are barely tested. No measured case had a halogen, a precursor or a large ligand, or was on Mo or a silicide.", "In all 26 whole reactions that were checked against tabulated enthalpies (of metal halides, carbonyls and RuO₄), all four methods put the way from the gaseous precursor to the film too far uphill, by a mean 1.6 to 1.9 eV a molecule (47% to 57% of the mean size). Their spread doesn't show this error, and how it's shared among the steps is unknown.", "That check is of clean faces. Among spectators only two values were checked, water's binding among O on Ru and CO's barrier to burning among O on Rh (with 0.44 of a layer, against the measured 0.5), and the mean absolute error was 0.18 eV (20% of the mean size) in rev-vdW-DF2, 0.33 (37%) in r²SCAN+rVV10, 0.18 (21%) in optB88-vdW and 0.27 (30%) in RPBE. These are too few for a pass.", "A lower arrangement may exist. A fragment that is no step's reactant has seldom had such a start.", "Of 161 random states and tops on covered faces, a search twice as long from another seed found one lower by over 0.1 eV for 29 (18%), by 1.12 eV at most, and only a higher one for 25. It found one for 1 of the 2 that had none.", "In 14 random cases with no spin in the narrower cells, VASP's r²SCAN+rVV10 gave the saddles' heights over their two ends within 0.008 eV of this program's on average (1.0% of their mean size), and 0.04 eV at worst."], "outcome": "The top is a saddle that was converged on DFT's forces, with a negative curvature along its mode. DFT relaxations from its two sides gave the structures before and after it. Those could stop at 0.05 eV/Å, so either may be a shelf and no true minimum.", "top_above_the_reactants_eV": {"covered": {"rev-vdW-DF2": 0.04, "r²SCAN+rVV10": 0.08, "optB88-vdW": -0.02, "RPBE": -0.04, "range": "0.12 eV, of values near zero (0.10 eV without RPBE)"}, "clean": {"rev-vdW-DF2": 0.13, "r²SCAN+rVV10": 0.22, "optB88-vdW": 0.04, "RPBE": -0.07}}, "top_above_the_free_molecule_eV": {"covered": {"rev-vdW-DF2": -1.95, "r²SCAN+rVV10": -1.97, "optB88-vdW": -2.12, "RPBE": -0.88, "range": "1.24 eV, 72% of their mean size (0.17 eV without RPBE)", "signs": "agree"}, "clean": {"rev-vdW-DF2": -0.84, "r²SCAN+rVV10": -0.87, "optB88-vdW": -0.96, "RPBE": 0.49}}, "rise_of_the_top_from_the_clean_face_eV": {"rev-vdW-DF2": -1.11, "r²SCAN+rVV10": -1.09, "optB88-vdW": -1.16, "RPBE": -1.37, "range": "0.28 eV, 24% of their mean size (0.07 eV without RPBE)", "signs": "agree"}, "rates": {"about": "By transition-state theory, at kT/h over the highest in free energy of the top and the two sides, with no tunnelling, diffusion or count of equivalent paths. Where two fragments meet, a constant is per site, and is to be multiplied by both coverages. The adsorbate's atoms vibrate harmonically on a rigid slab, with imaginary modes and those under 50 cm⁻¹ raised to that, which understates the entropy of what is loosely bound. They leave out the layer's own vibrations and the entropy of its arrangements. The products apart have no energy here, so no rise to them is counted.", "°C": [200, 300, 400], "forward": "In every method its free energy only falls, so it's at the theory's ceiling of kT/h, about 1e13 per s.", "from_the_gas": {"about": "Of an ideal gas that is trapped at every collision, and then either leaves or takes this step, on 15 sites a nm².", "collisions_per_site_and_s_at_10_Pa": [6800.0, 6200.0, 5700.0], "log10_chance_per_collision": {"rev-vdW-DF2": [0.0, 0.0, 0.0], "r²SCAN+rVV10": [0.0, 0.0, 0.0], "optB88-vdW": [0.0, 0.0, 0.0], "RPBE": [0.0, 0.0, 0.0], "range": [0.0, 0.0, 0.0], "range_without_RPBE": [0.0, 0.0, 0.0]}}}, "in_rev-vdW-DF2": {"apart": {"Ni(CH2CHCH2)2*": "Ni to 4 Al; C to 1 Al (×2)", "Ni(CH2CHCH2)*": "Ni to 7 Al; C to 1 Al"}, "along_the_path": {"before": {"eV_against_the_top_on_the_structures_mesh": -0.07, "parting_Ni1–C2_Å": 2.26, "bonded": "Ni to 4 Al; C to 1 Al (×2)"}, "top": {"eV_against_the_top_on_the_structures_mesh": 0.0, "parting_Ni1–C2_Å": 3.45, "bonded": "Ni to 4 Al; C to 1 Al (×2)"}, "after": {"eV_against_the_top_on_the_structures_mesh": -0.12, "parting_Ni1–C2_Å": 4.04, "bonded": "Ni to 4 Al; C to 1 Al (×2)"}}, "at_the_top": {"bonds_to_the_slab_Å": {"Ni1–Al(l)": [2.33, 2.38, 2.38, 2.38], "C7–Al(l)": [2.09], "C10–Al(l)": [2.1]}, "own_bonds_Å": {"C2–C5": 1.34, "C5–C7": 1.47, "Ni1–C13": 2.06, "C10–C13": 1.47, "Ni1–C15": 2.12, "C13–C15": 1.39}, "bader_charge_e": -2.97, "bader_charges_e": {"Ni1": -1.66, "C2": -0.08, "C5": -0.03, "C7": -0.58, "C10": -0.53, "C13": -0.1, "C15": -0.14}, "work_function_eV": {"the_layer_alone": 4.4, "with_it": 4.16}, "wavenumbers_cm-1": "48i 51 56 92 102 113 127 131 161 179 203 312 331 357 396 419 444 626 636 670 697 823 839 895 907 932 945 959 973 1002 1011 1166 1177 1234 1282 1366 1372 1405 1410 1499 1601 2911 2949 2971 2994 3020 3035 3037 3041 3121 3125", "structure_Å": "Ni1 0.00 0.00 3.85; C2 2.95 0.46 5.58; H3 2.60 1.41 5.98; H4 2.43 -0.45 5.88; C5 4.02 0.41 4.77; H6 4.52 1.36 4.51; C7 4.56 -0.80 4.12; H8 5.66 -0.85 4.16; H9 4.15 -1.72 4.58; C10 -1.83 1.04 5.41; H11 -2.78 0.49 5.51; H12 -1.88 2.02 5.91; C13 -0.65 0.25 5.79; H14 0.18 0.79 6.26; C15 -0.50 -1.12 5.58; H16 -1.35 -1.74 5.30; H17 0.37 -1.64 5.98; Al(l) -1.81 1.46 3.35; Al(l) -1.15 -0.93 1.98; Al(l) 1.51 -1.15 2.49; Al(l) 0.65 1.38 2.02; Al(l) 4.19 -0.94 2.07"}}, "notes": ["Ni(CH2CHCH2)2* is bound differently on the clean face (Ni to 2 Al and 2 Ni; C to 1 Al (×2)), so the two faces' values are of unlike states.", "Ni(CH2CHCH2)* is bound differently on the clean face (Ni to 2 Al and 2 Ni), so the two faces' values are of unlike states.", "Where a top lies below the reactants or the products, the barrier is only the rise to the higher of those."], "doubts": ["Some of these results are doubtful; see the notes after them."], "notes_on_the_results": {"doubts": ["Ni(CH2CHCH2)2* moves an atom of the slab or the layer by 1.01 Å, so it doesn't simply lie on the face as that was cut.", "The top moves an atom of the slab or the layer by 0.82 Å, so it doesn't simply lie on the face as that was cut."]}, "run_times": ["a search for a fragment's layers with the learned potential PET-MAD (84 atoms): 852 s on 16 vCPUs (AMD EPYC).", "anneals by molecular dynamics, and relaxations with a learned potential, and not DFT (76 atoms): 113 s on one shared H100.", "relaxations with a learned potential, and not DFT (76 atoms): 1 s on one shared H100.", "rev-vdW-DF2 relaxation of a slab in our DFT code, 5 runs (76 atoms): 21 to 74 s each on 16 vCPUs (AMD EPYC, Intel Xeon).", "rev-vdW-DF2 single point on a slab in our DFT code, with a search for lower electronic states, 4 runs (76 to 93 atoms): 25 to 753 s each on 16 vCPUs (AMD EPYC, Intel Xeon).", "a search for a fragment's poses with the learned potential PET-MAD (93 atoms): 2,129 s on 16 vCPUs (Intel Xeon).", "a search for a step's saddles with the learned potential PET-MAD (93 atoms): 1,254 s on 16 vCPUs (AMD EPYC).", "rev-vdW-DF2 search for a saddle and its ends in our DFT code, with the learned potential PET-MAD choosing the steps (93 atoms): 681 s on 16 vCPUs (Intel Xeon).", "r²SCAN+rVV10 single point on a slab in our DFT code, with a search for lower electronic states, 2 runs (76 to 93 atoms): 103 to 127 s each on 16 vCPUs (AMD EPYC, Intel Xeon).", "optB88-vdW single point on a slab in our DFT code, with a search for lower electronic states, 2 runs (76 to 93 atoms): 31 to 130 s each on 16 vCPUs (AMD EPYC, Intel Xeon).", "RPBE single point on a slab in our DFT code, with a search for lower electronic states, 2 runs (76 to 93 atoms): 27 to 31 s each on 16 vCPUs (AMD EPYC).", "rev-vdW-DF2 force constants of an adsorbate by finite differences in our DFT code, 3 runs (93 atoms): 449 to 1,486 s each on 16 vCPUs (AMD EPYC, Intel Xeon)."]}